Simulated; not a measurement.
{"formula": "Sr5C4S", "space_group": "Cm", "property": "relaxed structure and formation energy", "method": {"name": "r²SCAN+rVV10", "program": "dft", "known_error": "On layered crystals in our tests, it missed measured formation enthalpies by 0.08 eV per atom and volumes by 1.9% on average. Its competing phases and elements may have used any of our builds. Put on one zero, their energies agreed within 0.13 meV per atom in nine of ten, but about one magnetic run in fifty ended in another state."}, "notes": ["A learned potential took the relaxation's first steps, and DFT finished it. No distortion of lower symmetry was looked for, except any that an order of spins or orbitals brings, so the crystal may be unstable against one.", "The hull is built from a list of measured and predicted phases of these elements, in the same method. Most of those were relaxed by a learned potential and then loosely by DFT, which in a few left the potential's cell as it was.", "The states at the Fermi level are averaged over about 0.1 eV.", "A label such as Sr1 counts that element's sites, in the structure's order.", "Our list of phases has no other structure of this formula, so none was compared."], "caution": "Some of these results are doubtful; see the notes after them.", "structure": {"cell": {"a": 22.274, "b": 5.78, "c": 4.322, "beta": 95.74}, "sites": [["Sr", "2a", 0, 0, 0], ["Sr", "2a", 0.1889, 0, 0.2545], ["Sr", "2a", 0.4003, 0, 0.4673], ["Sr", "2a", 0.5945, 0, 0.61], ["Sr", "2a", 0.7873, 0, 0.881], ["C", "2a", 0.0744, 0, 0.5109], ["C", "2a", 0.1145, 0, 0.7404], ["C", "2a", 0.6725, 0, 0.13], ["C", "2a", 0.712, 0, 0.3627], ["S", "2a", 0.4919, 0, 0.0216]], "relaxed_in": "r²SCAN+rVV10", "before_relaxation": {"source": "a calculated one from the Open Quantum Materials Database", "space_group": "Cm", "cell": {"a": 22.4, "b": 5.852, "c": 4.312, "beta": 96.13}, "sites": [["Sr", "2a", 0, 0, 0], ["Sr", "2a", 0.191, 0, 0.2591], ["Sr", "2a", 0.3995, 0, 0.4609], ["Sr", "2a", 0.5952, 0, 0.613], ["Sr", "2a", 0.7899, 0, 0.8864], ["C", "2a", 0.0749, 0, 0.5138], ["C", "2a", 0.116, 0, 0.7429], ["C", "2a", 0.6733, 0, 0.1352], ["C", "2a", 0.714, 0, 0.3662], ["S", "2a", 0.4916, 0, 0.0176]]}}, "values": {"formation_energy_eV_per_atom": -0.554, "energy_above_hull_meV_per_atom": 73, "cohesive_energy_eV_per_atom": 4.92, "band_gap_eV": 0.0, "states_at_fermi_level_per_eV_per_atom": 0.28, "unenhanced_sommerfeld_coefficient_mJ_per_K2_per_mol_of_atoms": 0.65, "density_g_per_cm3": 3.11, "volume_Å3_per_atom": 27.68, "magnetic_order": "ferromagnetic", "kind_of_order_is_decided_in_this_method": false, "net_moment_μB_per_formula_unit": 0.83, "dimensions_of_bonding": 2, "is_polar": true, "nearest_neighbours_Å": {"C–C": 1.27, "Sr–C": 2.62, "Sr–S": 2.9}, "neighbours": {"Sr1": "3 C (1 at 2.62, 1 at 2.81 and 1 at 2.89 Å) and 2 S at 2.90 Å", "Sr2": "7 C at 2.64 to 2.96 Å", "Sr3": "2 S at 2.94 and 2.99 Å (94° apart)", "Sr4": "7 C at 2.70 to 2.97 Å and 2 S at 3.03 and 3.25 Å", "Sr5": "3 C (1 at 2.66, 1 at 2.80 and 1 at 2.87 Å) [SrC₃, flat, with angles of 26, 79 and 105°]", "C1, C2, C3 and C4": "1 C at 1.27 Å and 5 Sr at 2.62 to 2.97 Å", "S": "6 Sr at 2.90 to 3.25 Å"}, "shortest_distances_of_other_pairs_Å": {"Sr–Sr": 3.97}, "lowest_mixture_of_other_formulas": [{"formula": "Sr2C3", "space_group": "C2/m", "share_of_atoms": 0.667, "formation_energy_eV_per_atom": -0.194, "structure_is_from": "our own calculations"}, {"formula": "SrS", "space_group": "Fm-3m", "share_of_atoms": 0.2, "formation_energy_eV_per_atom": -2.489, "structure_is_from": "the Materials Project"}, {"formula": "Sr", "share_of_atoms": 0.133}], "energy_above_that_mixture_meV_per_atom": 73}, "notes_on_the_results": {"notes": ["Through its 0 to 7 C and 0 to 2 S, each Sr shares faces with 0 to 4 Sr, edges with 1 to 11 Sr, and corners with 2 to 8 Sr.", "The strongest bonds, judged by their lengths, form layers, and the shortest contact between those is Sr–Sr at 4.33 Å.", "The formation energy is relative to fcc Sr (ferromagnetic in r²SCAN+rVV10, unlike the real metal; the moments lower that metal by about 8 meV per Sr atom), graphite and orthorhombic S₈.", "The magnetic order is undecided, since no order with opposed spins was tried. DFT often gives a metal weak moments that the real one lacks, so this one's may not be real.", "Its electrons could fill whole bands, but these overlap the next by at least 0.85 eV.", "The Sr–Sr contact of 4.33 Å isn't counted as a bond, but is at most 5% longer than the bonds in Sr metal, so the crystal's bonding may well be three-dimensional after all."]}, "run_times": {"relaxation_and_ground_state": ["The learned potential PET-MAD, first guess at the structure, which DFT may not use (10 atoms): 12 s on 4 vCPUs (AMD EPYC).", "r²SCAN+rVV10 single point, 2 runs (10 atoms): 13 s (120 k-points, light settings) and 43 s (40 k-points, spin-polarised) on 4 vCPUs (AMD EPYC).", "r²SCAN+rVV10 single point, 3 runs (10 atoms, spin-polarised): from 16 s (120 k-points, light settings) to 55 s (336 k-points) on 16 vCPUs (AMD EPYC), summing to 88 s.", "r²SCAN+rVV10 relaxation, 4 runs (10 atoms): from 16 s (160 k-points, 5 steps) to 1.8 min (160 k-points, spin-polarised, 6 steps) on 16 vCPUs (AMD EPYC), summing to 2.7 min.", "r²SCAN+rVV10 single point with band energies (10 atoms, 336 k-points, bands at 214 k-points, spin-polarised): 78 s on 16 vCPUs (AMD EPYC).", "Together these used 92 vCPU-minutes."]}}